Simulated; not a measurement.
{"material": "amorphous Ga₂O₃", "defect": "interstitial Ti", "method": "These results are calculated by density functional theory, in the hybrid HSE06 unless a key names another functional. The film is modelled by 6 periodic cells, with no surface, which were chosen from 8 for a low energy and a wide gap. First the learned potential PET-MAD-S 1.6 quenched them from the melt at about 50 K/ps, with springs to keep hot anions from pairing. r²SCAN then aged each by keeping whichever of over 100 local disturbances lowered it, and r²SCAN+rVV10 relaxed it to zero stress. Plain r²SCAN then relaxed its atoms once more. Each site is a random hollow of a cell. The film only relaxes about the defect, and isn't melted or annealed with it, so an impurity that was there during growth may be bonded otherwise. The search can move the defect by a bond or more, and to another place at each charge. Our plane-wave PAW DFT code relaxed each charge at fixed volume and spin, first in r²SCAN (500 eV) from distorted starts and from the neighbouring charges' structures, and then in HSE06 (450 eV) from the best of those, at the k-point (¼, ¼, ¼), with Γ too for the band edges. Spin–orbit coupling and zero-point motion are left out. Charged cells have Kumagai and Oba's correction, and vertical levels that of Gake et al., both in our own code, with the film's dielectric constants from perturbation theory in r²SCAN, at Γ in one to three of its cells.", "known_error": "In our tests, mostly on vacancies, H and main-group guests in oxides and nitrides, a site's thermodynamic level in HSE06 moved by 0.05 eV in VASP at the same structures (root mean square), by 0.2 in a cell four times as large, and by 0.2 with 60% more starts, which moved a mean of six sites by 0.1. Most hardly moved, and a few by 1 eV or more. Those starts moved HSE06's vertical levels by 0.4 eV, and formation energies in both HSE06 and r²SCAN by 0.2, apart from two sites in Si₃N₄. Where we compared them, HSE06's gaps of such cells lay from about 1.5 eV under measured ones (SiO₂ and AlN) to about 1 over (Nb₂O₅), so whether a level near an edge is in a real film's gap isn't settled.", "check_against_measurements": "In HSE06, eleven vertical levels in amorphous oxides were 0.9 eV from measured absorption, photoemission and detrapping energies (root mean square), which misses our bar of 0.6, though an absorption also has the attraction that these leave out. The error in a change was 1.2 eV, against 2.1 for predicting none. HSE06's thermodynamic levels in two silicate glasses failed against redox potentials in melts: under 80% of pairs were in order, and changes were worse than predicting none. A melt compensates each charge and these cells don't, and the errors follow the defect's charge, by about 1 eV for each unit.", "warnings": [], "definitions": "A level is the Fermi level at which two relaxed charges are equal in energy, whatever barrier lies between them. A vertical level keeps the atoms of its first charge, and has no attraction between electron and hole. Each method's edges are its own highest filled and lowest empty levels of the same cell with nothing added. They can be tail states, and they and the film's own traps can lie on the miscoordinated atoms that a fast quench leaves. U is the level at which a charge gains an electron less that at which it loses one. It is given only at sites where every carrier is on or beside the defect, and the spin on the Ti changes in both steps with no bond between anions made or broken, so its mean needn't be the difference of the mean levels. A carrier counts as spread if under about half of it lies in a sphere of 15 atoms' volume. So small a cell can't hold a shallow, hydrogen-like state. A state with no unpaired electron is spin-restricted. Each method has its own state of each charge, which is the lowest that it found, except that one with a spread carrier has to be 0.7 eV lower to count, and one with a carrier trapped elsewhere 0.5 eV. Charges that weren't tried can be lower, as the film itself can trap further carriers. A bond is any contact within 0.45 Å of the covalent radii's sum that no third atom bridges at over 80°. Formation energies have the Fermi level at the method's own valence edge, and exchange atoms with ω-Ti. They leave out what the glass itself gained, where undoing the defect shows a gain. If the Ti held all the change, its formal valence would be the charge. An atom's spin or share is that in its Voronoi cell.", "charges_tried": ["+3", "+2", "+1", "0"], "charges_left_out_as_too_large_for_the_cell": ["+4"], "site": "5 of 6", "place_angstrom": [2.12, 1.48, 5.34], "the_host_cells_atoms_by_number_of_bonds_in_r2scan": {"Ga": {"4": 17, "5": 22, "6": 3}, "O": {"2": 1, "3": 54, "4": 8}}, "structure_before_relaxing_made_from_the_r2scan_host": {"lattice_angstrom": [[10.882, 0.037, -0.084], [0.038, 10.499, -0.013], [-0.081, -0.012, 10.532]], "positions_angstrom": {"Ga1": [6.39, 2.27, 8.42], "Ga2": [7.03, 3.82, 4.78], "Ga3": [2.25, 4.35, 4.91], "Ga4": [0.13, 8.71, 8.74], "Ga5": [3.5, 2.39, 10.21], "Ga6": [4.71, 9.32, 2.86], "Ga7": [4.74, 5.57, 3.38], "Ga8": [6.81, 8.85, 5.44], "Ga9": [7.49, 9.39, 2.06], "Ga10": [9.65, 9.71, 4.56], "Ga11": [5.75, 0.45, 0.28], "Ga12": [3.3, 2.16, 6.96], "Ga13": [8.71, 1.4, 6.09], "Ga14": [9.72, 4.22, 1.78], "Ga15": [6.18, 3.78, 1.15], "Ga16": [8.01, 6.52, 3.33], "Ga17": [10.08, 4.19, 5.67], "Ga18": [5.25, 7.58, 8.38], "Ga19": [0.63, 6.13, 3.08], "Ga20": [3.73, 9.44, 6.24], "Ga21": [4.33, 2.37, 3.46], "Ga22": [3.18, 7.29, 1.44], "Ga23": [5.77, 1.2, 5.47], "Ga24": [9.52, 2.74, 8.77], "Ga25": [3.07, 5.84, 9.56], "Ga26": [6.02, 7.25, 0.77], "Ga27": [4.87, 4.76, 6.8], "Ga28": [2.9, 10.19, 8.76], "Ga29": [0.58, 1.2, -0.06], "Ga30": [8.49, 0.08, 9.2], "Ga31": [8.65, 1.69, 1.49], "Ga32": [2.4, 0.4, 1.94], "Ga33": [0.32, 1.85, 3.88], "Ga34": [8.45, 7.88, 9.49], "Ga35": [7.88, 5.08, 9.71], "Ga36": [0.38, 5.89, -0.16], "Ga37": [10.35, 8.97, 1.28], "Ga38": [7.83, 6.4, 6.58], "Ga39": [0.29, 7.05, 6.09], "Ga40": [1.63, 9.01, 3.83], "Ga41": [1.24, 3.59, 8.26], "Ga42": [2.48, 4.13, 1.76], "O43": [3.3, 8.77, 4.62], "O44": [4.2, 0.75, 2.54], "O45": [6.68, 0.57, 9.2], "O46": [1.09, 10.23, 9.18], "O47": [3.31, 4.25, 0.1], "O48": [1.93, 6.86, 0.17], "O49": [5.47, 10.03, 6.07], "O50": [6.59, 7.87, 9.62], "O51": [7.78, 3.4, 8.97], "O52": [6.71, 4.86, 6.34], "O53": [6.95, 1.89, 6.66], "O54": [4.81, 3.92, 2.36], "O55": [4.06, 1.87, 5.28], "O56": [8.02, 7.46, 4.92], "O57": [10.19, 2.4, 2.28], "O58": [9.59, 5.05, 0.06], "O59": [0.23, 2.86, 9.76], "O60": [0.67, 10.34, 1.18], "O61": [6.36, 7.61, 6.83], "O62": [7.96, 3.42, 1.56], "O63": [9.43, 1.32, -0.16], "O64": [10.18, 0.94, 4.99], "O65": [4.86, 3.08, 7.71], "O66": [0.5, 3.53, 4.64], "O67": [2.97, 9.03, 2.12], "O68": [3.84, 8.72, 7.99], "O69": [7.64, 7.46, 1.82], "O70": [0.21, 8.63, 5.06], "O71": [11.5, 7.93, 2.47], "O72": [10.33, 7.66, 10.18], "O73": [4.34, 5.92, 8.11], "O74": [3.88, 0.43, 10.1], "O75": [8.68, 3.15, 5.12], "O76": [9.2, 9.07, 8.25], "O77": [1.01, 7.71, 7.57], "O78": [4.12, 4.98, 5.07], "O79": [0.69, 4.83, 1.65], "O80": [2.37, 3.75, 6.66], "O81": [9.24, 1.18, 7.84], "O82": [6.21, 2.33, 4.04], "O83": [9.22, -0.9, 2.78], "O84": [6.7, 5.23, 3.6], "O85": [2.81, 5.82, 2.65], "O86": [6.5, 5.37, 0.25], "O87": [10.45, 3.56, 7.34], "O88": [1.27, 6.02, 4.84], "O89": [5.7, 9.27, 1.15], "O90": [4.94, 7.18, 2.47], "O91": [2.6, 3.2, 3.38], "O92": [2.5, 2.25, 8.68], "O93": [1.51, 0.41, 3.61], "O94": [8.66, 9.34, 0.27], "O95": [6.35, 9.35, 3.68], "O96": [9.68, 5.94, 6.08], "O97": [2.8, 0.35, 7.02], "O98": [7.14, 0.73, 1.64], "O99": [4.34, 7.11, -0.1], "O100": [8.36, 6.29, 8.43], "O101": [9.62, 5.59, 3.08], "O102": [5.41, 2.44, 10.53], "O103": [2.17, 1.97, 0.94], "O104": [1.34, 5.28, 8.9], "O105": [8.18, 10.11, 5.59], "Ti106": [2.12, 1.48, 5.34]}}, "gap_in_hse06_ev": 3.75, "gap_in_r2scan_ev": 2.52, "levels": [{"charges": "+3/+2", "above_valence_edge_in_hse06_ev": 2.83, "below_conduction_edge_in_hse06_ev": 0.93, "above_valence_edge_in_r2scan_ev": 1.52, "notes_on_hse06": ["Here a carrier lies mainly on the film's atoms beyond the defect's first neighbours at charge +2, in a trap that the film has anyway or that the defect made."]}, {"charges": "+2/+1", "above_valence_edge_in_hse06_ev": 3.58, "below_conduction_edge_in_hse06_ev": 0.17, "above_valence_edge_in_r2scan_ev": 2.85, "notes_on_hse06": ["Here a carrier lies mainly on the film's atoms beyond the defect's first neighbours at charge +2 and +1, in a trap that the film has anyway or that the defect made."]}, {"charges": "+1/0", "above_valence_edge_in_hse06_ev": 3.35, "below_conduction_edge_in_hse06_ev": 0.4, "above_valence_edge_in_r2scan_ev": 2.26, "notes_on_hse06": ["Here a carrier lies mainly on the film's atoms beyond the defect's first neighbours at charge +1 and 0, in a trap that the film has anyway or that the defect made."]}, {"charges": "+2/0", "above_valence_edge_in_hse06_ev": 3.47, "below_conduction_edge_in_hse06_ev": 0.28, "above_valence_edge_in_r2scan_ev": 2.56, "notes_on_hse06": ["Here a carrier lies mainly on the film's atoms beyond the defect's first neighbours at charge +2 and 0, in a trap that the film has anyway or that the defect made."]}], "states_in_hse06": [{"charge": "+3", "unpaired_electrons": 1, "carriers": "on or beside the defect", "lowest_of_the_charges_tried_at_fermi_levels": "below 2.83 eV", "formation_energy_in_r2scan_ev": -7.09, "correction_included_in_hse06_ev": 1.92, "bonds_of_the_added_Ti": "O at 1.90, O at 1.98, O at 2.03, O at 2.08, O at 2.23, O at 2.46 Å", "atoms_with_most_spin": [{"atom": "Ti106", "spin": 0.91}], "other_minima": [{"uncorrected_energy_over_this_in_hse06_ev": 0.39, "unpaired_electrons": 1}, {"uncorrected_energy_over_this_in_hse06_ev": 1.57, "unpaired_electrons": 1, "carriers": "some trapped elsewhere in the film"}], "unpaired_electrons_tried_in_either_method": [1], "starts": {"HSE06": 3, "r²SCAN": 13}, "largest_force_ev_per_angstrom": 0.023, "relaxed_positions_of_atoms_that_moved_over_0.15_angstrom": {"Ga1": [6.48, 2.37, 8.49], "Ga3": [2.55, 4.67, 4.85], "Ga6": [4.86, 9.6, 2.69], "Ga8": [6.44, 8.59, 5.33], "Ga9": [7.53, 9.31, 1.88], "Ga10": [9.14, 9.16, 4.61], "Ga11": [5.76, 0.43, 0.13], "Ga12": [3.77, 2.86, 7.14], "Ga13": [8.44, 0.75, 6.38], "Ga15": [6.08, 3.87, 1.0], "Ga16": [7.99, 6.5, 3.18], "Ga17": [10.32, 4.36, 5.67], "Ga18": [5.03, 7.75, 8.48], "Ga20": [3.32, 9.26, 6.24], "Ga21": [4.47, 2.46, 3.5], "Ga22": [3.21, 7.53, 1.39], "Ga23": [5.65, 1.04, 5.55], "Ga26": [5.97, 7.22, 0.62], "Ga27": [5.28, 5.4, 6.77], "Ga28": [2.81, 10.57, 8.59], "Ga29": [0.56, 1.17, 0.08], "Ga31": [8.46, 1.8, 1.33], "Ga32": [2.29, 0.42, 2.21], "Ga33": [-0.95, 2.07, 4.11], "Ga38": [7.99, 6.45, 6.57], "Ga39": [0.4, 7.1, 6.23], "Ga40": [1.39, 8.9, 4.06], "Ga42": [2.42, 3.96, 1.88], "O43": [2.62, 8.07, 5.11], "O44": [4.16, 0.85, 2.69], "O46": [1.11, 10.31, 9.32], "O48": [2.02, 6.58, 0.48], "O49": [5.01, 9.84, 5.54], "O50": [6.55, 7.99, 9.51], "O51": [7.94, 3.4, 8.94], "O52": [7.01, 4.88, 6.29], "O53": [6.87, 1.68, 6.72], "O55": [4.01, 1.91, 5.57], "O57": [9.96, 2.42, 2.25], "O59": [0.38, 2.73, 9.67], "O60": [0.66, 10.35, 1.38], "O61": [6.09, 7.31, 6.7], "O62": [7.85, 3.54, 1.41], "O64": [9.33, 0.62, 4.79], "O65": [5.24, 3.59, 7.79], "O66": [0.45, 2.78, 5.0], "O67": [3.1, 9.11, 2.3], "O68": [3.88, 9.1, 7.99], "O69": [7.56, 7.36, 1.63], "O70": [-0.08, 8.54, 5.18], "O71": [11.61, 7.86, 2.56], "O72": [10.47, 7.7, 10.28], "O73": [4.21, 6.08, 8.09], "O75": [8.9, 3.5, 4.77], "O77": [1.15, 7.76, 7.69], "O78": [4.36, 5.12, 5.13], "O79": [0.68, 4.67, 1.75], "O82": [6.19, 2.32, 4.24], "O83": [9.15, -1.3, 2.78], "O85": [2.71, 5.54, 3.06], "O86": [6.41, 5.39, 0.02], "O88": [0.9, 5.59, 4.97], "O90": [4.82, 6.99, 2.23], "O91": [2.7, 3.08, 3.7], "O92": [2.76, 2.28, 8.58], "O93": [1.6, 0.25, 3.94], "O95": [6.4, 9.17, 3.53], "O96": [9.76, 6.06, 6.22], "O97": [2.33, 0.3, 6.73], "O99": [4.25, 7.31, -0.25], "O103": [2.18, 1.99, 1.12], "O105": [7.87, 9.57, 5.98], "Ti106": [1.97, 1.67, 5.27]}}, {"charge": "+2", "unpaired_electrons": 0, "carriers": "some trapped elsewhere in the film", "lowest_of_the_charges_tried_at_fermi_levels": "above 2.83 eV and below 3.47 eV", "formation_energy_in_r2scan_ev": -5.56, "correction_included_in_hse06_ev": 1.28, "bonds_of_the_added_Ti": "O at 1.77, O at 1.81, O at 1.87, O at 1.91, O at 2.08 Å", "shortest_new_or_shortened_unbridged_contacts_between_the_films_cations": ["Ga12–Ga23 at 2.39 Å"], "trapped_pairs": [{"what": "a pair of electrons", "mainly_on": [{"atom": "Ga12", "share": 0.24, "from_the_added_atom_angstrom": 3.1, "bonds": "O at 1.92, O at 1.95, O at 1.95, Ga at 2.39 Å"}, {"atom": "Ga23", "share": 0.2, "from_the_added_atom_angstrom": 4.6, "bonds": "O at 1.83, O at 1.84, O at 1.91, Ga at 2.39 Å"}]}], "other_minima": [{"uncorrected_energy_over_this_in_hse06_ev": 0.28, "unpaired_electrons": 0}, {"uncorrected_energy_over_this_in_hse06_ev": 1.06, "unpaired_electrons": 2, "carriers": "some away from the defect"}, {"uncorrected_energy_over_this_in_hse06_ev": 1.83, "unpaired_electrons": 0, "carriers": "some spread over the cell"}], "unpaired_electrons_tried_in_either_method": [0, 2], "starts": {"HSE06": 5, "r²SCAN": 20}, "largest_force_ev_per_angstrom": 0.027, "relaxed_positions_of_atoms_that_moved_over_0.15_angstrom": {"Ga1": [6.55, 2.35, 8.49], "Ga3": [2.37, 4.79, 4.94], "Ga4": [0.25, 8.69, 8.96], "Ga5": [3.92, 2.66, 9.54], "Ga8": [6.5, 8.96, 5.43], "Ga10": [9.23, 9.26, 4.67], "Ga12": [2.92, 2.13, 6.3], "Ga13": [8.48, 1.3, 6.12], "Ga15": [6.25, 3.85, 1.03], "Ga18": [5.19, 7.72, 8.42], "Ga19": [0.36, 5.86, 3.25], "Ga20": [3.57, 9.19, 6.27], "Ga21": [4.34, 2.4, 3.19], "Ga22": [3.32, 7.21, 1.35], "Ga23": [5.18, 1.46, 5.86], "Ga24": [9.7, 2.68, 8.71], "Ga25": [3.0, 5.89, 9.4], "Ga26": [6.08, 7.18, 0.65], "Ga28": [2.8, 10.53, 8.67], "Ga29": [0.53, 1.14, 0.19], "Ga32": [2.17, 0.1, 2.22], "Ga33": [0.89, 2.53, 3.4], "Ga35": [7.99, 5.1, 9.56], "Ga37": [10.31, 8.78, 1.44], "Ga39": [0.22, 7.06, 6.34], "Ga40": [1.88, 8.17, 3.86], "Ga42": [2.59, 4.24, 1.66], "O43": [3.43, 8.19, 4.81], "O44": [3.96, 0.67, 2.74], "O46": [1.12, 10.28, 9.36], "O47": [3.26, 4.14, -0.09], "O49": [5.09, 10.13, 5.8], "O51": [8.0, 3.43, 8.87], "O53": [6.75, 1.91, 6.69], "O54": [4.82, 3.92, 2.18], "O55": [1.45, 1.79, 5.08], "O57": [10.09, 2.52, 2.46], "O59": [0.43, 2.68, 9.67], "O60": [0.62, 10.11, 1.29], "O64": [9.99, 0.7, 5.1], "O65": [4.98, 3.38, 8.09], "O66": [0.49, 4.17, 4.38], "O67": [3.03, 8.83, 2.21], "O68": [3.9, 9.04, 8.09], "O70": [-0.03, 8.69, 5.46], "O71": [11.41, 7.64, 2.58], "O73": [4.17, 6.15, 7.95], "O74": [3.89, 0.78, 9.99], "O76": [9.36, 9.12, 8.37], "O77": [1.08, 7.64, 7.79], "O80": [2.46, 3.97, 6.6], "O82": [5.76, 2.47, 4.35], "O83": [9.14, -1.11, 2.86], "O86": [6.6, 5.37, 0.09], "O87": [10.6, 3.42, 7.2], "O88": [1.35, 6.43, 4.88], "O90": [5.05, 7.06, 2.27], "O91": [2.7, 3.36, 3.43], "O92": [2.57, 2.04, 8.22], "O93": [1.47, -0.46, 3.88], "O95": [6.33, 9.16, 3.59], "O97": [2.16, -0.1, 6.75], "O99": [4.38, 7.09, -0.25], "O101": [9.42, 5.55, 3.01], "O102": [5.64, 2.49, 10.43], "O103": [1.67, 1.85, 1.67], "O105": [7.94, 10.07, 5.68], "Ti106": [0.77, 0.09, 5.45]}}, {"charge": "+1", "unpaired_electrons": 1, "carriers": "some trapped elsewhere in the film", "formation_energy_in_r2scan_ev": -2.71, "correction_included_in_hse06_ev": 0.61, "bonds_of_the_added_Ti": "O at 1.93, O at 1.93, O at 1.93, O at 1.99, O at 2.16 Å", "shortest_new_or_shortened_unbridged_contacts_between_the_films_cations": ["Ga12–Ga23 at 2.39 Å"], "atoms_with_most_spin": [{"atom": "Ti106", "spin": 0.9}], "trapped_pairs": [{"what": "a pair of electrons", "mainly_on": [{"atom": "Ga12", "share": 0.23, "from_the_added_atom_angstrom": 3.0, "bonds": "O at 1.86, O at 1.91, O at 2.00, O at 2.27, Ga at 2.39 Å"}, {"atom": "Ga23", "share": 0.2, "from_the_added_atom_angstrom": 4.5, "bonds": "O at 1.83, O at 1.84, O at 1.91, Ga at 2.39 Å"}]}], "other_minima": [{"uncorrected_energy_over_this_in_hse06_ev": 0.24, "unpaired_electrons": 1}, {"uncorrected_energy_over_this_in_hse06_ev": 0.27, "unpaired_electrons": 1}, {"uncorrected_energy_over_this_in_hse06_ev": 0.35, "unpaired_electrons": 1, "carriers": "some spread over the cell"}, {"uncorrected_energy_over_this_in_hse06_ev": 0.62, "unpaired_electrons": 1, "carriers": "some spread over the cell"}], "unpaired_electrons_tried_in_either_method": [1, 3], "starts": {"HSE06": 5, "r²SCAN": 19}, "largest_force_ev_per_angstrom": 0.027, "relaxed_positions_of_atoms_that_moved_over_0.15_angstrom": {"Ga1": [6.55, 2.36, 8.53], "Ga2": [6.9, 3.83, 4.91], "Ga3": [2.33, 4.72, 4.94], "Ga4": [0.23, 8.7, 8.88], "Ga5": [3.91, 2.64, 9.61], "Ga8": [6.64, 8.93, 5.4], "Ga10": [9.41, 9.61, 4.52], "Ga12": [3.03, 2.14, 6.49], "Ga13": [8.53, 1.37, 6.1], "Ga15": [6.34, 3.76, 1.15], "Ga19": [0.46, 5.94, 3.19], "Ga20": [3.67, 9.16, 6.3], "Ga21": [4.34, 2.35, 3.25], "Ga23": [5.23, 1.41, 5.93], "Ga24": [9.68, 2.78, 8.67], "Ga27": [4.69, 4.77, 6.88], "Ga28": [2.9, 10.42, 8.7], "Ga31": [8.78, 1.59, 1.61], "Ga32": [2.26, 0.28, 2.1], "Ga33": [0.74, 2.3, 3.88], "Ga40": [1.67, 8.59, 3.82], "Ga42": [2.42, 3.9, 1.62], "O43": [3.24, 8.4, 4.75], "O44": [4.05, 0.65, 2.67], "O47": [3.27, 4.15, -0.07], "O49": [5.21, 10.08, 5.87], "O51": [7.98, 3.45, 8.91], "O52": [6.59, 4.93, 6.39], "O53": [6.81, 1.9, 6.73], "O54": [4.85, 3.82, 2.23], "O55": [1.39, 2.01, 5.61], "O57": [10.3, 2.42, 2.44], "O59": [0.38, 2.82, 9.65], "O62": [8.06, 3.32, 1.64], "O63": [9.56, 1.33, -0.08], "O64": [10.05, 0.86, 5.0], "O65": [4.99, 3.34, 8.15], "O66": [0.48, 4.12, 4.43], "O67": [2.96, 8.89, 2.19], "O68": [3.91, 8.89, 8.12], "O70": [0.09, 8.73, 5.17], "O71": [11.4, 7.76, 2.52], "O73": [4.23, 6.1, 8.05], "O74": [4.01, 0.73, 9.9], "O76": [9.33, 9.13, 8.3], "O80": [2.65, 4.09, 6.69], "O82": [5.77, 2.42, 4.4], "O85": [2.89, 5.6, 2.6], "O87": [10.57, 3.62, 7.24], "O88": [1.34, 6.38, 4.83], "O92": [2.54, 2.14, 8.34], "O93": [1.47, 0.07, 3.82], "O97": [2.42, -0.02, 6.84], "O102": [5.66, 2.46, 10.5], "O103": [2.03, 1.93, 1.17], "Ti106": [0.86, 0.16, 5.72]}}, {"charge": "0", "unpaired_electrons": 0, "carriers": "some trapped elsewhere in the film", "lowest_of_the_charges_tried_at_fermi_levels": "above 3.47 eV", "formation_energy_in_r2scan_ev": -0.44, "bonds_of_the_added_Ti": "O at 1.77, O at 1.83, O at 1.87, O at 1.97, O at 2.02 Å", "shortest_new_or_shortened_unbridged_contacts_between_the_films_cations": ["Ga32–Ga33 at 2.35 Å", "Ga12–Ga23 at 2.39 Å"], "trapped_pairs": [{"what": "a pair of electrons", "mainly_on": [{"atom": "Ga12", "share": 0.23, "from_the_added_atom_angstrom": 3.1, "bonds": "O at 1.86, O at 1.91, O at 1.93, Ga at 2.39 Å"}, {"atom": "Ga23", "share": 0.19, "from_the_added_atom_angstrom": 4.6, "bonds": "O at 1.83, O at 1.84, O at 1.92, Ga at 2.39 Å"}]}, {"what": "a pair of electrons", "mainly_on": [{"atom": "Ga33", "share": 0.25, "from_the_added_atom_angstrom": 2.9, "bonds": "O at 1.94, O at 1.95, O at 2.14, O at 2.15, Ga at 2.35 Å"}, {"atom": "Ga32", "share": 0.21, "from_the_added_atom_angstrom": 3.4, "bonds": "O at 1.96, O at 1.99, O at 2.00, O at 2.12, Ga at 2.35 Å"}]}], "other_minima": [{"uncorrected_energy_over_this_in_hse06_ev": 0.67, "unpaired_electrons": 0, "carriers": "on or beside the defect"}], "unpaired_electrons_tried_in_either_method": [0, 2, 4], "starts": {"HSE06": 2, "r²SCAN": 21}, "largest_force_ev_per_angstrom": 0.022, "relaxed_positions_of_atoms_that_moved_over_0.15_angstrom": {"Ga1": [6.5, 2.36, 8.5], "Ga2": [6.91, 3.81, 4.97], "Ga3": [2.32, 4.61, 4.89], "Ga4": [0.28, 8.63, 8.98], "Ga5": [3.84, 2.63, 9.61], "Ga6": [4.68, 9.53, 2.63], "Ga7": [4.77, 5.42, 3.35], "Ga8": [6.48, 8.94, 5.35], "Ga10": [9.23, 9.36, 4.63], "Ga11": [5.82, 0.47, 0.12], "Ga12": [2.95, 2.12, 6.47], "Ga13": [8.49, 1.32, 6.06], "Ga15": [6.2, 3.85, 0.96], "Ga19": [0.38, 5.89, 3.23], "Ga20": [3.61, 9.01, 6.36], "Ga21": [4.37, 2.41, 3.27], "Ga22": [3.35, 7.08, 1.43], "Ga23": [5.16, 1.38, 5.93], "Ga24": [9.66, 2.66, 8.68], "Ga26": [6.09, 7.11, 0.66], "Ga28": [2.87, 10.4, 8.75], "Ga29": [0.68, 1.19, 0.13], "Ga32": [1.85, 0.81, 2.66], "Ga33": [0.33, 2.11, 3.89], "Ga35": [8.01, 5.08, 9.54], "Ga37": [10.43, 8.9, 1.49], "Ga38": [7.75, 6.52, 6.58], "Ga39": [0.19, 7.05, 6.31], "Ga40": [2.07, 8.15, 3.84], "Ga42": [2.41, 3.91, 1.67], "O43": [3.41, 7.86, 5.05], "O44": [3.84, 0.72, 2.82], "O45": [6.83, 0.57, 9.15], "O46": [1.17, 10.19, 9.45], "O49": [5.04, 10.05, 5.76], "O51": [7.98, 3.41, 8.84], "O52": [6.65, 4.94, 6.45], "O53": [6.75, 1.88, 6.72], "O54": [4.9, 3.83, 2.21], "O55": [1.28, 1.73, 5.78], "O56": [7.96, 7.6, 4.85], "O57": [9.96, 2.52, 2.37], "O59": [0.38, 2.71, 9.62], "O60": [0.66, 10.35, 1.46], "O62": [7.9, 3.45, 1.41], "O64": [10.03, 0.76, 4.93], "O65": [4.93, 3.34, 8.1], "O66": [0.4, 3.97, 4.46], "O67": [3.1, 8.66, 2.34], "O68": [4.01, 8.97, 8.17], "O70": [-0.22, 8.74, 5.67], "O71": [11.44, 7.72, 2.67], "O72": [10.39, 7.64, 10.38], "O73": [4.2, 6.12, 7.99], "O74": [4.0, 0.73, 9.91], "O76": [9.4, 9.08, 8.38], "O77": [1.05, 7.55, 7.79], "O80": [2.51, 3.99, 6.66], "O82": [5.78, 2.4, 4.43], "O83": [9.12, -1.13, 2.84], "O85": [2.88, 5.64, 2.66], "O86": [6.56, 5.35, -0.01], "O88": [1.26, 6.29, 4.88], "O89": [5.63, 9.35, 1.02], "O90": [5.09, 6.83, 2.24], "O91": [2.76, 3.27, 3.55], "O92": [2.53, 2.04, 8.33], "O93": [1.66, -0.56, 4.26], "O95": [6.24, 9.2, 3.51], "O97": [2.19, -0.36, 6.96], "O101": [9.44, 5.57, 3.03], "O102": [5.64, 2.46, 10.38], "O103": [2.07, 2.08, 1.13], "O105": [7.88, 10.14, 5.58], "Ti106": [0.82, -0.04, 5.73]}}]}